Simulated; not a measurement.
{"formula": "Ca7Mg2N6", "space_group": "C2/m", "property": "elastic stiffness", "method": {"name": "r²SCAN, from the stresses under strains of about 1% with the atoms relaxed, at 0 K", "program": "dft", "known_error": "In our tests of r²SCAN on semiconductors and insulators without moments, the bulk modulus was typically 6% from the measured one (167 crystals), and the shear modulus 4%, mostly too high (57)."}, "notes": ["The constants are the independent ones, in Voigt's notation, with x along a and y in the plane of a and b.", "The first three moduli are a polycrystal's, as Hill's means of Reuss's and Voigt's bounds, and they give the sound speeds and the Debye temperature. The hydrostatic bulk modulus is a single crystal's, in the limit of zero pressure. The minimum conductivity is Cahill's estimate of what vibrations alone would carry in the same solid fully disordered, at high temperature, and isn't the crystal's.", "An elastically stable crystal can still have unstable vibrations.", "The remaining notes are on the crystal's structure and ground state.", "The gap in r²SCAN is typically 20 to 30% too narrow, by our tests."], "values": {"bulk_modulus_GPa": 81.1, "shear_modulus_GPa": 45.9, "young_modulus_GPa": 116, "poisson_ratio": 0.26, "elastically_stable": true, "elastic_constants_GPa": {"C11": 112, "C12": 60.9, "C13": 54.1, "C22": 142, "C23": 63.7, "C33": 132, "C44": 54.0, "C55": 69.9, "C66": 62.9, "C15": 11.4, "C25": 27.1, "C35": -4.0, "C46": 28.8}, "density_g_per_cm3": 2.82, "hydrostatic_bulk_modulus_GPa": 79.6, "bulk_modulus_bounds_GPa": [79.6, 82.6], "shear_modulus_bounds_GPa": [40.6, 51.2], "universal_anisotropy_index": 1.3, "bulk_over_shear_modulus": 1.77, "young_moduli_along_x_y_z_GPa": [78.6, 89.1, 91.4], "linear_compressibilities_along_x_y_z_per_TPa": [5.54, 3.47, 3.56], "longitudinal_sound_speed_km_per_s": 7.1, "transverse_sound_speed_km_per_s": 4.03, "mean_sound_speed_km_per_s": 4.48, "debye_temperature_K": 527, "minimum_lattice_thermal_conductivity_W_per_m_K": 1.3}, "structure": {"cell": {"a": 6.076, "b": 12.546, "c": 6.393, "beta": 94.23}, "sites": [["Ca", "2a", 0, 0, 0], ["Ca", "4h", 0, 0.123, 0.5], ["Ca", "8j", 0.1515, 0.328, 0.8261], ["Mg", "4i", 0.3786, 0, 0.6721], ["N", "4i", 0.2568, 0, 0.3416], ["N", "8j", 0.2412, 0.3554, 0.1966]], "relaxed_in": "r²SCAN", "starting_structure": "a calculated one from the Alexandria database"}, "ground_state": {"method": "r²SCAN", "program": "dft", "energy_above_hull_meV_per_atom": 81, "magnetic_order": "none"}, "run_times": {"this_property": ["r²SCAN relaxation in a fixed cell for the elastic constants, 9 runs (15 atoms, 90 k-points): from 8 s to 23 s (both of those: 4 steps) on 16 vCPUs, summing to 2.3 min."]}}